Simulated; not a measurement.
{"formula": "MnGe13Si17P", "space_group": "Pm", "property": "Bader charges", "method": {"name": "r²SCAN, with Bader's analysis of the density", "program": "our DFT code", "known_error": "In our tests on over 100 crystals, our DFT code's and VASP's mean charges of an element differed by 0.01 e in the median, and by about 0.3 e at most, in perchlorates, where our DFT code's match a calculation with all the electrons."}, "notes": ["Sites are numbered by element in the order of the structure's list, and are given only where an element's atoms differ by 0.05 e or more.", "A Bader charge is not an oxidation state: in a salt it's usually smaller, and in an alloy it also counts how the atoms share the space.", "Our own script averages the atoms' charges, and gives any maximum of the density on a bond between two like atoms of a non-metal or metalloid to those atoms.", "The remaining notes are on the crystal's structure and ground state.", "r²SCAN can choose the wrong magnetic order, or give one to a crystal that really has none."], "caution": "The crystal's structure or ground state is in some doubt; see the notes after the results.", "structure": {"cell": {"a": 5.581, "b": 3.918, "c": 30.916, "beta": 90.45}, "sites": [["Mn", "1a", -0.0259, 0, -0.0018], ["Ge", "1a", 0.0214, 0, 0.6246], ["Ge", "1a", 0.0327, 0, 0.8787], ["Ge", "1a", 0.0115, 0, 0.1208], ["Ge", "1a", 0.2634, 0, 0.4359], ["Ge", "1a", 0.2747, 0, 0.69], ["Ge", "1b", 0.5028, 0.5, 0.1856], ["Ge", "1b", 0.5217, 0.5, 0.9388], ["Ge", "1b", 0.5248, 0.5, 0.4358], ["Ge", "1b", 0.5343, 0.5, 0.6891], ["Ge", "1b", 0.7528, 0.5, 0.1212], ["Ge", "1b", 0.7659, 0.5, 0.2495], ["Ge", "1b", 0.7771, 0.5, 0.5012], ["Ge", "1b", 0.7876, 0.5, 0.7544], ["Si", "1a", 0.0126, 0, 0.372], ["Si", "1a", 0.037, 0, 0.7544], ["Si", "1a", 0.0271, 0, 0.5006], ["Si", "1a", 0.0167, 0, 0.2486], ["Si", "1a", 0.2542, 0, 0.1858], ["Si", "1a", 0.279, 0, 0.9434], ["Si", "1a", 0.2673, 0, 0.3109], ["Si", "1a", 0.2789, 0, 0.5623], ["Si", "1a", 0.2896, 0, 0.8159], ["Si", "1a", 0.2608, 0, 0.0573], ["Si", "1b", 0.5198, 0.5, 0.5634], ["Si", "1b", 0.5103, 0.5, 0.3118], ["Si", "1b", 0.5304, 0.5, 0.8166], ["Si", "1b", 0.4932, 0.5, 0.0591], ["Si", "1b", 0.7719, 0.5, 0.6248], ["Si", "1b", 0.7844, 0.5, 0.8778], ["Si", "1b", 0.7703, 0.5, 0.3724], ["P", "1b", 0.7466, 0.5, 0.0034]], "relaxed_in": "r²SCAN", "starting_structure": "a calculated one from the Open Quantum Materials Database"}, "values": {"mean_charges_e": {"Mn": 0.72, "Ge": -0.19, "Si": 0.17, "P": -1.23}, "charges_of_unlike_sites_e": {"Ge1": -0.26, "Ge2": -0.36, "Ge3": -0.18, "Ge4": -0.18, "Ge5": -0.09, "Ge6": -0.18, "Ge7": -0.14, "Ge8": -0.09, "Ge9": -0.09, "Ge10": -0.09, "Ge11": -0.27, "Ge12": -0.26, "Ge13": -0.26, "Si1": 0.08, "Si2": 0.26, "Si3": 0.26, "Si4": 0.17, "Si5": 0.26, "Si6": 0.18, "Si7": 0.02, "Si8": 0.09, "Si9": 0.09, "Si10": 0.08, "Si11": 0.1, "Si12": 0.08, "Si13": 0.1, "Si14": 0.59, "Si15": 0.26, "Si16": 0.26, "Si17": 0.1}, "mean_basin_volumes_Å3": {"Mn": 15.2, "Ge": 22.8, "Si": 20.0, "P": 25.7}}, "ground_state": {"method": "r²SCAN", "program": "our DFT code", "energy_above_hull_meV_per_atom": 53, "magnetic_order": "antiferromagnetic"}, "notes_on_the_results": {"notes": ["The remaining notes are on the crystal's structure and ground state.", "Calculated moments can open a gap as narrow as this crystal's in one that is really a metal, as r²SCAN's do in TaSe₂, though a real gap may also be wider."]}, "run_times": {"this_property": ["Our DFT code, r²SCAN single point with Bader charges (64 atoms, 30 k-points, spin-polarised): 5.6 min on 16 vCPUs (AMD EPYC)."]}}